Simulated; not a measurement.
{"formula": "NiCu5Al2", "space_group": "Pbam", "property": "relaxed structure and formation energy", "method": {"name": "r²SCAN", "program": "dft", "known_error": "On alloys and other crystals with few anions or none in our tests, it missed measured formation enthalpies by 0.05 eV per atom and volumes by 1.5% on average. Its competing phases and elements may have used any of our builds. Put on one zero, their energies agreed within 0.13 meV per atom in nine of ten, but about one magnetic run in fifty ended in another state."}, "notes": ["A learned potential took the relaxation's first steps, and DFT finished it. No distortion of lower symmetry was looked for, except any that an order of spins or orbitals brings, so the crystal may be unstable against one.", "The hull is built from a list of measured and predicted phases of these elements, in the same method. Most of those were relaxed by a learned potential and then loosely by DFT, which in a few left the potential's cell as it was.", "In our tests the cohesive energies of 22 transition metals missed by 0.4 eV per atom on average, and a compound carries its elements' errors in proportion.", "The states at the Fermi level are averaged over about 0.1 eV.", "A label such as Cu1 counts that element's sites, in the structure's order.", "The formation energy is relative to ferromagnetic fcc Ni, fcc Cu and fcc Al.", "Our list of phases has no other structure of this formula, so none was compared."], "structure": {"cell": {"a": 5.122, "b": 10.258, "c": 3.61}, "sites": [["Ni", "2a", 0, 0, 0], ["Cu", "2c", 0, 0.5, 0], ["Cu", "4g", 0.0148, 0.2509, 0], ["Cu", "4h", 0.2386, 0.6278, 0.5], ["Al", "4h", 0.2311, 0.8805, 0.5]], "relaxed_in": "r²SCAN", "before_relaxation": {"source": "a calculated one from the Alexandria database", "space_group": "Pbam", "cell": {"a": 5.14, "b": 10.303, "c": 3.711}, "sites": [["Ni", "2a", 0, 0, 0], ["Cu", "2c", 0, 0.5, 0], ["Cu", "4g", 0.019, 0.2509, 0], ["Cu", "4h", 0.2354, 0.6285, 0.5], ["Al", "4h", 0.228, 0.8813, 0.5]]}}, "values": {"formation_energy_eV_per_atom": -0.235, "energy_above_hull_meV_per_atom": 37, "cohesive_energy_eV_per_atom": 4.15, "band_gap_eV": 0.0, "states_at_fermi_level_per_eV_per_atom": 0.37, "unenhanced_sommerfeld_coefficient_mJ_per_K2_per_mol_of_atoms": 0.87, "density_g_per_cm3": 7.53, "volume_Å3_per_atom": 11.86, "magnetic_order": "none", "dimensions_of_bonding": 3, "is_polar": false, "nearest_neighbours_Å": {"Ni–Al": 2.48, "Cu–Al": 2.52, "Cu–Cu": 2.54}, "neighbours": {"Ni": "4 Al at 2.48 Å and 8 Cu (2 at 2.56, 2 at 2.57 and 4 at 2.60 Å) [cuboctahedron]", "Cu1": "6 Cu (4 at 2.54 and 2 at 2.56 Å), 2 Ni at 2.56 Å and 4 Al at 2.58 Å [cuboctahedron]", "Cu2": "7 Cu (2 at 2.54, 2 at 2.55 and 3 at 2.56 Å), 1 Ni at 2.57 Å and 4 Al (2 at 2.58 and 2 at 2.59 Å) [cuboctahedron]", "Cu3": "4 Al at 2.52 to 2.60 Å, 6 Cu (4 at 2.54 and 2 at 2.55 Å) and 2 Ni at 2.60 Å [cuboctahedron]", "Al": "2 Ni at 2.48 Å and 10 Cu at 2.52 to 2.60 Å [cuboctahedron]"}, "shortest_distances_of_other_pairs_Å": {"Al–Al": 3.41, "Ni–Ni": 3.61}, "lowest_mixture_of_other_formulas": [{"formula": "Cu5Al", "space_group": "P-62m", "share_of_atoms": 0.75, "formation_energy_eV_per_atom": -0.137, "structure_is_from": "Alexandria"}, {"formula": "NiAl", "space_group": "Pm-3m", "share_of_atoms": 0.25, "formation_energy_eV_per_atom": -0.676, "structure_is_from": "the Materials Project"}], "energy_above_that_mixture_meV_per_atom": 37}, "notes_on_the_results": {"notes": ["The relaxed crystal is itself among the listed phases, one from Alexandria.", "No lower state came from starting with parallel or opposed spins."]}, "run_times": {"relaxation_and_ground_state": ["The learned potential PET-OMat, first guess at the structure, which DFT may not use (16 atoms): 9 s on 4 vCPUs (Intel Xeon).", "r²SCAN single point, 3 runs (16 atoms): from 18 s (180 k-points, light settings) to 24 s (60 k-points, spin-polarised) on 4 vCPUs (Intel Xeon), summing to 64 s.", "r²SCAN single point, 9 runs: from 7 s (16 atoms, 180 k-points, spin-polarised, light settings) to 55 s (32 atoms, 96 k-points, spin-polarised, light settings) on 16 vCPUs, summing to 2.8 min.", "r²SCAN relaxation, 2 runs (16 atoms): 11 s (448 k-points, 4 steps) and 13 s (210 k-points, 6 steps) on 16 vCPUs (AMD EPYC).", "r²SCAN single point with band energies (16 atoms, 240 k-points, bands at 228 k-points): 31 s on 16 vCPUs (Intel Xeon).", "Together these used 65 vCPU-minutes."]}}